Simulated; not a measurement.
{"reaction": "[Sn(C₂H₉N₂)(OH)(H₂O)₂]²⁺ ⇌ [Sn(C₂H₈N₂)(OH)]⁺ + 2 H₂O + H⁺", "what": "Loss of a proton from Sn(II) with 1 × ethylenediamine, at a net charge of +2", "ligand": {"name": "ethylenediamine", "as_a_neutral_molecule": "C₂H₈N₂", "SMILES_without_its_movable_protons,_and_with_its_donors_numbered": "[NH2:1]CC[NH2:2]"}, "about": "An equilibrium in water at 25 °C and infinite dilution, of the sort that decides what wet etches, cleans and polishes dissolve and keep in solution. A complex here has one central atom, and is given in its lowest form found, with whatever number of bound waters that has. Ions and ligands are crossed to fill series, so many of these species would really precipitate, polymerise or react further, or form too slowly to be seen, and none of that is considered.", "series": ["Loss of a proton from M(II) with 1 × ethylenediamine, at a net charge of +2", "Loss of a proton from Sn(II) with 1 × L, at a net charge of +2", "Loss of a proton from Sn(II) with n × ethylenediamine, at a net charge of +2", "Loss of a proton from Sn(II) with 1 × ethylenediamine, at a net charge of q"], "method": {"solvent": "There are two models of the water, both inside a continuum. The fuller one gives each solute 12 explicit outer waters, beyond any that are bound to its centre. The other has no outer waters. The continuum has no hydrogen bonds, and hydrates small or highly charged ions too weakly, so without outer waters a reaction that neutralises charge is often too favourable by many powers of ten.", "structures": "The learned potential OrbMol-v2, with a cheap continuum and corrections from DFT, searched the number of bound waters, the donors, the protons' places, the shape and the conformation. The lowest forms were then relaxed in B3LYP-D4 by PySCF, in C-PCM water with SMD's radii, with def2-SVP on H to F, def2-TZVP on heavier atoms (less the main groups' f functions), and diffuse functions on N, chalcogens and halogens. They were ranked by their free energy in ωB97M-V, the main method, less 8 kJ/mol for each bound water, which is our estimate of its gain from outer waters. The lowest was given outer waters, as were any close second and any likely form with one or two more bound waters, which may last only among outer ones. The lowest of those was then taken, by that method and the potential's vibrations, or by DFT's own where those were in doubt. It's used in every method. The model with no outer waters uses the form from which that cluster was begun, which needn't be its own lowest. Except under its clusters, a species is described below as it is with no outer waters.", "outer_waters": "The learned potential searched about 250 arrangements of the outer waters on that form, and B3LYP-D4 relaxed the whole of the likeliest cluster in which the solute keeps its protons and ligands. Its vibrations are from one-sided differences of DFT's forces, less the potential's estimate of their anharmonic error. A solute X has the chemical potential of X(H₂O)₁₂, less that of (H₂O)₁₂ at a twelfth of the liquid's concentration. One minimum so stands for the liquid's many arrangements. Bound waters may come off as it relaxes, which leaves more than 12 outer ones, and those further ones are subtracted at water's own chemical potential. The solute's conformation isn't searched again among the waters, so it may keep an inner hydrogen bond that they would really open. A free ligand, or an ion with only water's ligands, usually has the mean of two or three independent searches. Any CCSD(T) value with outer waters is ωB97M-V's, plus what CCSD(T) changes in the reaction without them, in which each proton is for this counted as H₃O⁺ less H₂O. There is none if a species has another form among the waters.", "free_energies": "All methods share the terms for nuclear motion: a rigid rotor with B3LYP-D4's unscaled harmonic vibrations, from differences of its forces, with Grimme's free-rotor entropy for modes under about 100 cm⁻¹. Small imaginary wavenumbers, which waters' nearly free turns often give, count as real. The terms include the spin's multiplicity and the symmetry number, which for a complex and its clusters is that of its donors on the nearest ideal polyhedron, halved if it's chiral and its ligand isn't. A linear complex has the whole molecule's, if that is larger. Other forms, conformers and orbital degeneracy aren't counted. Solutes are at 1 mol/L, and water is the pure liquid.", "energies": "Final energies are single points by PySCF, in the def2-TZVPD basis with density fitting, in SMD's continuum of water at 25 °C, with SMD18's radii for Br and I and at least 2 Å for each metal. Elements past Kr have def2's scalar-relativistic core potentials, and there is no other relativity, no spin–orbit coupling and no counterpoise correction. The second continuum is C-PCM, with 1.2 times the van der Waals radii (1.32 Å for H, and at least 2.4 Å for metals) and no surface tensions. The values in a vacuum are on the same structures. There most ions with two or more negative charges don't bind their last electrons, which only the basis holds in. CCSD(T) is a composite estimate of its basis limit in a vacuum, with ωB97M-V's solvation energy added: Hartree–Fock in quadruple zeta, MP2's correlation extrapolated from triple and quadruple zeta (both by PySCF), and Psi4's DLPNO-CCSD(T) less its local MP2 in triple zeta, with its normal cut-offs, but for a tight one on pairs and looser ones on triples. The bases are jun-cc-pV(n+d)Z for H, B to F and Al to Cl, cc-pwCVnZ for the d block, and aug-cc-pwCVnZ less its highest diffuse shell for the heavier p block, with core potentials from Cu on. The d block's outer cores and the heavier p block's d shells are correlated, and other cores are frozen. On 14 small reactions of ours, the local approximation was 0.014 eV (0.6% of their mean size) from canonical CCSD(T) on average, and at most 0.04 eV (3%), and bound every complex a little too weakly.", "water": "With outer waters, a water molecule's chemical potential is the step from (H₂O)₁₂ to (H₂O)₁₃, by the means of about 16 searches of each. Without them, it's that of one molecule in the continuum, at 55.34 mol/L.", "protons": "With outer waters, the proton's chemical potential is calculated, as the step from (H₂O)₁₂ to H⁺(H₂O)₁₂. Without them it isn't calculated: its hydration free energy is −1112.5 kJ/mol, which Tissandier and colleagues derived from measurements (as given by Kelly, Cramer and Truhlar, J. Phys. Chem. B 111, 408).", "properties": "Charges, spins and Wiberg's bond orders are of ωB97M-V's orbitals in SMD, in intrinsic atomic orbitals that are built on the free atoms' Hartree–Fock orbitals. The frontier levels are that calculation's too, where the lowest empty one is often a diffuse state, and the dipole is about the centre of mass.", "tests": "Of 464 species that were searched again with twice the starts, 13 came out over 14 kJ/mol lower with outer waters, which is 2.5 powers of ten in a constant, and 13 as much higher. The largest fall was 25 kJ/mol. Of 925 searches of outer waters on ions that had several, 1 ended over 25 kJ/mol above their middle one, or the lower of two. Such a stray is left out, but wouldn't be noticed in a complex with a ligand, which nearly always has only one. In 189 reactions with no outer waters, ωB97M-V/def2-QZVPPD was 2.9 kJ/mol from the main method on average (4.2% of their free energies' mean size). In 189 reactions with no outer waters, ωB97M-V by Psi4 was 0.9 kJ/mol from the main method on average (1.3% of their free energies' mean size).", "runs": "The runs below include those on rival forms, whose warnings needn't apply to the forms that are used."}, "results": [{"model": "with 12 outer waters", "equation": "[Sn(C₂H₉N₂)(OH)(H₂O)₂]²⁺ ⇌ [Sn(C₂H₈N₂)(OH)]⁺ + 2 H₂O + H⁺", "known_error": "Against 183 pKa values of complexes and oxoacids that were measured, or follow from measured constants, ωB97M-V's values with 12 outer waters were 1.6 powers of ten off on average (26% of their mean size), with a mean error of −0.3. The other methods' average misses were: PBE0-D3(BJ) 2.2, r²SCAN-D4 2.6, CCSD(T) 2.1 (on 81). Between like-charged cases that differ only in the ion or the ligand, the 1548 changes were off by 55% of their measured mean size, and 90% of the 1221 of a power of ten or more had the right sign. Within one oxidation state, the 563 changes were off by 80% of their measured mean size, and 85% of the 362 of a power of ten or more had the right sign. The check of ωB97M-V, whose marks were 2 powers of ten, 50% and 85%, was missed. For the 27 with this case's charges, the mean error was −0.4, with a standard deviation of 1.6. For the 5 with this ion, the mean error was −0.6, with a standard deviation of 1.8. Too few have this ligand to give an error for those.", "scatter": "Independent searches of one solute's outer waters scatter by about 6 kJ/mol, which here is a standard deviation of about 1.4 in the value.", "pKa": {"ωB97M-V": 5.2, "PBE0-D3(BJ)": 3.1, "r²SCAN-D4": 3.6}, "agreement": "The 3 methods agree in sign, and span 2.1, or 40% of ωB97M-V's value. They share the structures and the model of the water, whose errors aren't in that spread."}, {"model": "with no outer waters", "equation": "[Sn(C₂H₉N₂)(OH)(H₂O)₃]²⁺ ⇌ [Sn(C₂H₈N₂)(OH)]⁺ + 3 H₂O + H⁺", "known_error": "Against 184 pKa values of complexes and oxoacids that were measured, or follow from measured constants, ωB97M-V's values with no outer waters were 3.7 powers of ten off on average (61% of their mean size), with a mean error of −1.6. The other methods' average misses were: PBE0-D3(BJ) 3.7, r²SCAN-D4 3.6, LC-ωPBE-D3(BJ) 3.8, CCSD(T) 4.3 (on 98). Between like-charged cases that differ only in the ion or the ligand, the 1583 changes were off by 91% of their measured mean size, and 87% of the 1256 of a power of ten or more had the right sign. Within one oxidation state, the 564 changes were off by 118% of their measured mean size, and 85% of the 363 of a power of ten or more had the right sign. The check of ωB97M-V, whose marks were 2 powers of ten, 50% and 85%, was missed. For the 27 with this case's charges, the mean error was −3.1, with a standard deviation of 2.6. For the 5 with this ion, the mean error was −3.4, with a standard deviation of 1.6. Too few have this ligand to give an error for those.", "pKa": {"ωB97M-V": -4.7, "PBE0-D3(BJ)": -2.0, "r²SCAN-D4": -2.0, "LC-ωPBE-D3(BJ)": -3.5, "CCSD(T)": -5.2}, "agreement": "The 5 methods agree in sign, and span 3.2, or 68% of ωB97M-V's value. They share the structures and the model of the water, whose errors aren't in that spread.", "in_another_continuum": {"ωB97M-V in C-PCM": -4.7}}], "free_energy's_parts_kJ_per_mol": {"ωB97M-V energy in a vacuum": 768.3, "ωB97M-V SMD solvation": 447.3, "the protons' cited hydration": -1112.5, "B3LYP-D4 nuclear motion, with spin and symmetry": -130.0, "total with no outer waters": -26.9, "ωB97M-V change to the model with outer waters": 56.8, "total with 12 outer waters": 29.9}, "species": [{"species": "[Sn(C₂H₉N₂)(OH)(H₂O)₃]²⁺", "spin": "singlet", "coordination_number": 5, "shape": "irregular, and nearest to square pyramidal", "opposite_each_other": ["H₂O and H₂O"], "bonds_to_the_centre": [{"donor": "amine N of C₂H₉N₂", "B3LYP-D4_lengths_Å": [2.408], "ωB97M-V_bond_orders": [0.4]}, {"donor": "OH", "B3LYP-D4_lengths_Å": [2.101], "ωB97M-V_bond_orders": [0.6]}, {"donor": "H₂O", "B3LYP-D4_lengths_Å": [2.548, 2.608, 2.855], "ωB97M-V_bond_orders": [0.22, 0.19, 0.12]}], "ωB97M-V_charges_e": {"Sn": 1.1, "C₂H₉N₂": 1.12, "H₂O, on average": 0.1, "OH": -0.53}, "the_ligands'_movable_protons_are_on": {"amine N": 1}, "most_positive_proton": {"on": "O", "ωB97M-V_charge_e": 0.427, "B3LYP-D4_bond_length_Å": 0.972}, "ωB97M-V_levels_eV": {"highest filled": -9.332, "lowest empty": 0.607}, "ωB97M-V_dipole_D": 9.2, "ωB97M-V_SMD_solvation_energy_kJ_per_mol": -819.9, "CCSD_T1_diagnostic": 0.0117, "B3LYP-D4_zero_point_energy_kJ_per_mol": 554.6, "symmetry_number": 1, "searched": {"relaxations by the learned potential": 176, "constitutions ranked by DFT": 16, "forms that DFT began to relax": 9}, "other_forms": [{"form": "[Sn(C₂H₈N₂)(H₂O)₂]²⁺", "spin": "singlet", "shape": "seesaw", "donors": {"amine N of C₂H₈N₂": 2, "H₂O": 2}, "free_energy_above_it_with_no_outer_waters_kJ_per_mol": {"ωB97M-V": -21.9, "PBE0-D3(BJ)": -20.3, "r²SCAN-D4": -12.8, "LC-ωPBE-D3(BJ)": -26.1}}, {"form": "[Sn(C₂H₉N₂)(OH)(H₂O)₂]²⁺", "spin": "singlet", "shape": "seesaw", "donors": {"amine N of C₂H₉N₂": 1, "H₂O": 2, "OH": 1}, "the_ligands'_movable_protons_are_on": {"amine N": 1}, "free_energy_above_it_with_no_outer_waters_kJ_per_mol": {"ωB97M-V": -8.1, "PBE0-D3(BJ)": -8.8, "r²SCAN-D4": -6.8, "LC-ωPBE-D3(BJ)": -10.9}}], "B3LYP-D4_harmonic_wavenumbers_cm⁻¹": "41 45 55 69 90 94 100 113 120 131 140 147 165 178 208 230 242 270 293 320 345 348 368 395 424 426 451 483 497 607 784 840 871 959 1014 1079 1093 1132 1202 1259 1324 1348 1400 1440 1454 1474 1534 1570 1570 1582 1585 1607 1644 2674 3067 3090 3128 3156 3437 3455 3513 3520 3740 3746 3758 3794 3820 3827 3839", "B3LYP-D4_atoms_Å": "Sn 0.000 0.000 0.000; N -3.435 -0.161 1.551; C -2.917 -0.816 2.784; C -1.499 -0.407 3.142; N -0.473 -0.889 2.187; H -3.336 0.862 1.599; H -4.429 -0.377 1.416; H -3.581 -0.542 3.614; H -2.987 -1.903 2.629; H -1.421 0.687 3.224; H -1.295 -0.825 4.140; H -0.591 -1.897 2.036; H 0.444 -0.798 2.636; O -1.417 1.920 0.894; O -1.840 -0.900 -0.464; O -0.982 1.492 -2.227; O 0.766 -2.492 -0.046; H 0.130 -3.029 -0.548; H -2.157 -0.625 -1.339; H -0.416 2.261 -2.403; H -0.991 2.396 1.627; H 1.611 -2.607 -0.510; H -2.898 -0.478 0.681; H -1.501 2.576 0.182; H -1.868 1.868 -2.102", "forms_compared_with_outer_waters": {"about": "Each is from its own search, and as DFT left it. Their free energies are by ωB97M-V and B3LYP-D4's vibrations, since the learned potential's were in doubt here.", "forms": [{"form": "[Sn(C₂H₉N₂)(OH)(H₂O)₂]²⁺", "spin": "singlet", "shape": "seesaw", "donors": {"amine N of C₂H₉N₂": 1, "H₂O": 2, "OH": 1}, "the_ligands'_movable_protons_are_on": {"amine N": 1}, "free_energy_kJ_per_mol": 0}, {"form": "[Sn(C₂H₈N₂)(H₂O)₂]²⁺", "spin": "singlet", "shape": "seesaw", "donors": {"amine N of C₂H₈N₂": 2, "H₂O": 2}, "free_energy_kJ_per_mol": 14}]}, "its_clusters_with_outer_waters": [{"its_form_in_this_cluster": {"form": "[Sn(C₂H₉N₂)(OH)(H₂O)₂]²⁺", "spin": "singlet", "shape": "seesaw", "donors": {"amine N of C₂H₉N₂": 1, "H₂O": 2, "OH": 1}, "the_ligands'_movable_protons_are_on": {"amine N": 1}}, "hydrogen_bonds_given_to_the_outer_waters": 7, "hydrogen_bonds_taken_from_them": 2, "ωB97M-V_charge_on_them_e": 0.3, "B3LYP-D4_bonds_to_the_centre_Å": {"amine N of C₂H₉N₂": [2.355], "OH": [2.114], "H₂O": [2.481, 2.597]}, "ωB97M-V_chemical_potential_less_that_with_no_outer_waters_kJ_per_mol": -14.9}], "the_first_cluster's_B3LYP-D4_atoms_Å": "Sn 0.000 0.000 0.000; N -3.694 -0.589 0.903; C -3.261 -1.359 2.098; C -1.944 -0.885 2.689; N -0.765 -1.228 1.859; H -3.904 0.387 1.139; H -4.539 -1.017 0.477; H -4.049 -1.265 2.857; H -3.196 -2.414 1.799; H -1.962 0.201 2.860; H -1.843 -1.372 3.671; H -0.845 -2.206 1.552; H 0.076 -1.195 2.460; O -1.616 1.739 0.722; O -1.724 -0.745 -0.970; O -0.702 1.925 -2.634; O 0.885 -2.395 -0.473; H 0.216 -3.079 -0.218; H -1.939 -0.233 -1.765; H -0.498 2.723 -3.144; H -1.108 2.583 0.815; H 0.966 -2.429 -1.464; H -2.959 -0.592 0.141; H -2.243 1.884 -0.027; H -1.614 2.061 -2.285; O -3.056 -1.617 -3.964; H -2.170 -1.182 -4.029; H -2.958 -2.279 -3.250; O -5.419 -1.967 -0.870; H -5.328 -1.256 -1.550; H -6.340 -2.263 -0.907; O -0.604 -0.393 -4.105; H -0.353 -0.169 -5.031; H -0.620 0.462 -3.606; O -2.847 -3.097 -1.472; H -3.777 -2.923 -1.219; H -2.385 -2.234 -1.278; O -4.702 0.036 -2.618; H -5.373 0.387 -3.223; H -4.097 -0.522 -3.183; O -0.089 3.988 0.970; H 0.287 4.228 0.108; H -0.557 4.786 1.262; O 1.089 -2.306 -3.158; H 0.812 -3.122 -3.601; H 0.470 -1.607 -3.495; O 3.052 -2.207 1.176; H 2.308 -2.352 0.541; H 3.428 -3.086 1.335; O 1.786 -1.135 3.368; H 2.300 -1.505 2.609; H 2.100 -0.223 3.460; O -1.105 -4.026 0.425; H -0.979 -4.986 0.444; H -1.825 -3.857 -0.232; O -3.224 2.068 -1.500; H -3.783 1.346 -1.887; H -3.736 2.884 -1.603; O 0.105 0.069 -6.735; H 0.980 0.476 -6.839; H -0.496 0.661 -7.214"}, {"species": "[Sn(C₂H₈N₂)(OH)]⁺", "spin": "singlet", "coordination_number": 3, "shape": "distorted trigonal pyramidal", "bonds_to_the_centre": [{"donor": "amine N of C₂H₈N₂", "B3LYP-D4_lengths_Å": [2.345, 2.347], "ωB97M-V_bond_orders": [0.44, 0.43]}, {"donor": "OH", "B3LYP-D4_lengths_Å": [2.08], "ωB97M-V_bond_orders": [0.66]}], "ωB97M-V_charges_e": {"Sn": 1.07, "C₂H₈N₂": 0.53, "OH": -0.6}, "most_positive_proton": {"on": "O", "ωB97M-V_charge_e": 0.384, "B3LYP-D4_bond_length_Å": 0.97}, "ωB97M-V_levels_eV": {"highest filled": -9.2, "lowest empty": 0.74}, "ωB97M-V_dipole_D": 6.21, "ωB97M-V_SMD_solvation_energy_kJ_per_mol": -280.2, "CCSD_T1_diagnostic": 0.0137, "B3LYP-D4_zero_point_energy_kJ_per_mol": 333.7, "symmetry_number": 1, "searched": {"relaxations by the learned potential": 176, "constitutions ranked by DFT": 10, "forms that DFT began to relax": 9}, "other_forms": [{"form": "[Sn(C₂H₈N₂)(OH)(H₂O)]⁺", "spin": "singlet", "shape": "seesaw", "donors": {"amine N of C₂H₈N₂": 2, "H₂O": 1, "OH": 1}, "free_energy_above_it_with_no_outer_waters_kJ_per_mol": {"ωB97M-V": 5.9, "PBE0-D3(BJ)": 7.3, "r²SCAN-D4": 5.0, "LC-ωPBE-D3(BJ)": 8.6}}], "B3LYP-D4_harmonic_wavenumbers_cm⁻¹": "84 99 171 190 235 291 299 406 473 491 598 652 763 877 884 974 1011 1048 1076 1089 1137 1268 1299 1327 1381 1421 1452 1458 1573 1575 3068 3071 3124 3135 3461 3463 3535 3537 3794", "B3LYP-D4_atoms_Å": "Sn 0.000 0.000 0.000; N 0.722 -1.530 -1.624; C 0.442 -2.928 -1.216; C 0.748 -3.092 0.263; N -0.042 -2.105 1.036; H 1.732 -1.383 -1.729; H 0.302 -1.327 -2.536; H 1.038 -3.638 -1.809; H -0.623 -3.129 -1.409; H 1.813 -2.899 0.457; H 0.520 -4.119 0.586; H -1.018 -2.411 1.115; H 0.313 -2.020 1.993; O 2.001 0.100 0.559; H 2.225 0.988 0.879", "forms_compared_with_outer_waters": {"about": "Each is from its own search, and as DFT left it. Their free energies are by ωB97M-V and the learned potential's vibrations, and are unsure by about 10 kJ/mol. ", "forms": [{"form": "[Sn(C₂H₈N₂)(OH)]⁺", "spin": "singlet", "shape": "trigonal pyramidal", "donors": {"amine N of C₂H₈N₂": 2, "OH": 1}, "free_energy_kJ_per_mol": 0}, {"form": "[Sn(C₂H₈N₂)(OH)(H₂O)]⁺", "spin": "singlet", "shape": "seesaw", "donors": {"amine N of C₂H₈N₂": 2, "H₂O": 1, "OH": 1}, "free_energy_kJ_per_mol": 15}]}, "its_clusters_with_outer_waters": [{"hydrogen_bonds_given_to_the_outer_waters": 4, "hydrogen_bonds_taken_from_them": 2, "ωB97M-V_charge_on_them_e": 0.0, "B3LYP-D4_bonds_to_the_centre_Å": {"amine N of C₂H₈N₂": [2.348, 2.358], "OH": [2.107]}, "ωB97M-V_chemical_potential_less_that_with_no_outer_waters_kJ_per_mol": 7.8}], "the_first_cluster's_B3LYP-D4_atoms_Å": "Sn 0.000 0.000 0.000; N 1.143 0.059 -2.062; C 1.749 -1.251 -2.383; C 2.338 -1.869 -1.124; N 1.283 -1.965 -0.090; H 1.874 0.776 -1.979; H 0.506 0.356 -2.815; H 2.531 -1.149 -3.152; H 0.960 -1.903 -2.788; H 3.143 -1.235 -0.727; H 2.761 -2.860 -1.349; H 0.643 -2.735 -0.310; H 1.680 -2.176 0.831; O 1.680 1.061 0.701; H 1.469 1.513 1.543; O 3.584 0.779 4.234; H 3.335 0.001 4.785; H 3.740 0.408 3.326; O 3.433 2.041 -1.044; H 3.330 2.997 -1.166; H 2.767 1.787 -0.345; O 3.833 -0.207 1.713; H 4.603 0.135 1.197; H 3.037 0.215 1.289; O 5.965 2.058 4.593; H 5.085 1.603 4.546; H 5.832 2.810 5.189; O -0.049 -1.282 5.659; H -0.522 -2.107 5.843; H -0.122 -1.153 4.682; O 2.510 -2.299 2.860; H 2.654 -2.180 3.824; H 3.129 -1.658 2.443; O 5.736 1.047 0.176; H 5.001 1.499 -0.300; H 6.084 1.711 0.817; O 1.188 1.782 3.401; H 2.051 1.531 3.819; H 0.789 2.454 3.973; O 2.677 -1.502 5.549; H 3.076 -1.923 6.325; H 1.703 -1.458 5.724; O 6.744 2.814 2.067; H 6.441 2.578 2.980; H 6.432 3.721 1.928; O 0.148 -0.766 2.939; H 0.975 -1.297 2.861; H 0.461 0.149 3.124; O -0.836 0.754 -4.185; H -0.626 0.351 -5.042; H -0.875 1.705 -4.373"}], "run_times": ["a search by a learned potential (OrbMol-v2, with a cheap continuum), with single points and forces by B3LYP-D4 in C-PCM water in PySCF, 2 runs (24 to 25 atoms): 348 to 510 s each on 8 vCPUs (AMD EPYC).", "relaxation of the likeliest forms by B3LYP-D4 in C-PCM water, in PySCF, 2 runs (21 to 25 atoms): 423 to 755 s each on 8 vCPUs (Intel Xeon).", "a search by a learned potential (OrbMol-v2, with a cheap continuum), with single points by B3LYP-D4 in C-PCM water in PySCF (3 atoms): 18 s on 8 vCPUs (AMD EPYC).", "relaxation of the likeliest forms by B3LYP-D4 in C-PCM water, in PySCF (3 atoms): 17 s on 4 vCPUs (AMD EPYC).", "vibrations by B3LYP-D4 in C-PCM water, in PySCF (3 atoms): 5 s on 4 vCPUs (AMD EPYC).", "def2-TZVPD single points in PySCF, in four functionals in SMD water, and in ωB97M-V also in C-PCM and a vacuum, 9 runs (3 to 25 atoms): 11 to 764 s each on 4 vCPUs (AMD EPYC, Intel Xeon).", "vibrations by B3LYP-D4 in C-PCM water, in PySCF, 5 runs (15 to 25 atoms): 131 to 644 s each on 16 vCPUs (AMD EPYC, Intel Xeon).", "a search of outer waters by a learned potential (OrbMol-v2, with a cheap continuum), 5 runs (51 to 61 atoms): 534 to 1,487 s each on 32 vCPUs (AMD EPYC, Intel Xeon).", "relaxation with outer waters by B3LYP-D4 in C-PCM water, in PySCF, 5 runs (51 to 61 atoms): 744 to 1,554 s each on 16 vCPUs (AMD EPYC, Intel Xeon).", "def2-TZVPD single points in PySCF, in three functionals in SMD water, 4 runs (51 to 57 atoms): 853 to 1,156 s each on 16 vCPUs (AMD EPYC).", "def2-TZVPD single points in PySCF, in three functionals in SMD water (61 atoms): 1,278 s on 32 vCPUs (AMD EPYC).", "vibrations with outer waters by B3LYP-D4 in C-PCM water, in PySCF, 7 runs (51 to 61 atoms): 1,314 to 2,310 s each on 32 vCPUs (AMD EPYC, Intel Xeon).", "a search for forms with more bound waters by a learned potential (OrbMol-v2, with a cheap continuum), with single points by B3LYP-D4 in C-PCM water in PySCF (21 atoms): 47 s on 8 vCPUs (AMD EPYC)."]}